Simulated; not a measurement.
{"material": "amorphous La₄₉Hf₂₆Ba₂₅ oxynitride with 13% N", "nominal_atomic_percent": {"Ba": 10.36, "Hf": 10.77, "La": 20.31, "N": 7.61, "O": 50.95}, "how_its_cells_were_made": "The learned potential PET-MAD-S 1.6 cooled 6 melts of about 99 atoms (starting temperature 4400 to 4500 K) at 96 to 99 K/ps, with its pressure corrected to DFT's, to 45% of their starting temperature, and then to 300 K in a few ps. VASP, in r²SCAN+rVV10 without spin, then relaxed each glass's atoms and volume at 0 K. Springs kept the hot anions from pairing. So fast a quench leaves more disorder than a real glass has, and the composition may really crystallise or unmix.", "cell": "Number 6 of 6. One cell's values scatter about the glass's.", "atoms_in_the_cell": {"Ba": 11, "Hf": 10, "La": 21, "N": 7, "O": 52}, "structure": {"method": "A learned potential's quench, last relaxed in r²SCAN+rVV10 by our DFT code.", "cubic_cell_side_angstrom": 12.088, "positions_angstrom": {"Ba": [[8.01, 4.16, 5.21], [3.3, 8.68, 5.19], [5.54, 6.43, 3.61], [3.97, 11.79, 3.8], [10.03, 0.28, 7.72], [7.73, 9.99, 5.22], [3.46, 0.78, 0.17], [2.75, 6.05, 0.45], [9.22, 10.3, 1.67], [2.6, 0.28, 8.06], [6.59, 0.13, 10.21]], "Hf": [[4.12, 3.4, 9.79], [0.86, 6.8, 6.43], [3.45, 9.46, 10.75], [8.92, 7.18, 3.47], [1.06, 6.06, 9.43], [9.68, 1.28, 4.24], [11.82, 11.01, 11.36], [5.4, 10.05, 7.83], [9.32, 4.47, 1.82], [7.05, 0.97, 2.39]], "La": [[0.15, 2.22, 1.98], [9.0, 9.51, 9.9], [9.55, 7.1, 7.32], [5.7, 1.67, 6.18], [10.1, 5.01, 10.55], [0.25, 9.44, 8.5], [0.37, 5.58, 3.4], [0.44, 2.14, 9.99], [3.54, 3.23, 3.11], [1.01, 1.33, 5.37], [3.14, 4.2, 6.25], [7.39, 3.59, 8.85], [11.67, 10.28, 4.83], [4.23, 6.7, 9.0], [6.99, 6.98, 11.34], [5.94, 9.69, 1.4], [9.41, 1.5, 12.07], [2.0, 9.67, 1.81], [6.17, 3.78, 0.51], [11.37, 7.78, 0.5], [11.36, 3.95, 6.94]], "N": [[4.76, 7.91, 11.07], [11.17, 9.22, 10.6], [4.69, 3.16, 7.91], [4.26, 10.69, 9.35], [11.79, 6.93, 8.17], [2.27, 5.89, 7.66], [10.32, 6.25, 2.2]], "O": [[7.06, 12.08, 0.61], [11.91, 0.99, 0.0], [3.38, 1.67, 5.43], [2.69, 1.95, 10.1], [5.37, 2.29, 10.94], [7.56, 1.67, 4.36], [0.34, 11.5, 6.61], [7.26, 10.4, 8.28], [9.87, 8.91, 3.9], [9.14, 0.59, 2.35], [1.05, 3.65, 5.05], [8.63, 7.02, 9.7], [1.78, 10.47, 3.92], [4.64, 4.89, 1.77], [9.12, 2.76, 10.12], [8.2, 6.9, 5.33], [10.19, 3.25, 3.24], [10.16, 2.25, 5.96], [11.95, 4.29, 9.28], [11.59, 0.7, 3.75], [6.49, 11.26, 3.2], [7.8, 9.03, 11.89], [0.21, 11.86, 9.52], [11.76, 10.14, 1.21], [7.83, 5.31, 3.0], [10.61, 3.59, 0.41], [5.11, 4.09, 4.94], [9.69, 11.56, 11.0], [11.3, 6.01, 5.52], [4.23, 8.85, 2.82], [0.65, 2.16, 7.63], [7.28, 1.62, 7.82], [5.68, 4.92, 10.19], [7.91, 2.73, 1.47], [10.13, 9.43, 7.67], [7.4, 8.16, 2.65], [5.22, 1.87, 2.12], [4.95, 11.26, 6.33], [5.01, 8.21, 7.26], [8.21, 5.1, 0.06], [0.98, 8.73, 6.22], [2.21, 7.94, 9.79], [2.17, 6.34, 4.82], [1.6, 4.12, 2.03], [0.13, 6.13, 11.27], [9.57, 11.62, 5.24], [2.81, 4.93, 10.2], [2.29, 1.34, 2.48], [4.03, 10.45, 0.42], [9.11, 4.74, 7.71], [1.14, 7.53, 1.86], [1.71, 10.4, 11.45]]}}, "density": {"method": "The volume that VASP's r²SCAN+rVV10 gave after the learned potential's quench.", "known_error": "It was 4% from the measured density (root mean square) in 45 oxide glasses and dense films.", "g_per_cm3": 6.71}, "thermal_conductivity": {"method": "Calculated by the harmonic theory of Allen and Feldman, in r²SCAN+rVV10 without spin, by our plane-wave PAW DFT code. That relaxed the cell's atoms again at its volume, to 0.003 eV/Å, and found its force constants by perturbation theory, at 500 eV and Γ. They were interpolated to 4×4×4 wavevectors, with the long-ranged forces of the Born charges. A mode's diffusivity sums its couplings to the others by the heat flux, and we gave that sum's delta function a Gaussian's standard deviation of 0.75 meV, which is four spacings of the lower half of the modes. The modes have Bose–Einstein statistics, and the structure is frozen at every temperature. Anharmonicity, the long free paths of sound waves, any electrons' heat and a film's interfaces are left out.", "known_error": "It usually reads low, and it failed its check on films. For about 55 bulk oxide glasses at room temperature, it gave a median 0.8 of the measured value, and 0.65 to 1.1 for eight in ten. About a quarter of those were measured as diffusivities, which we multiplied by our own heat capacities. For 19 oxide and nitride films the median was 0.8 too, but that range was 0.5 to 1.6, and it predicted the changes between one laboratory's films no better than assuming none. In–Zn and In–Ga–Zn oxides read 0.45 to 0.75, and no oxide of Hf or Zr could be checked. Other temperatures are nearly unchecked, and the cold values can be much lower still, as Si₃N₄'s was at 100 K.", "cautions": ["Some of these results are doubtful; see the notes after them."], "at_300_k_w_per_m_k": 0.663, "along_x_y_and_z_at_300_k_w_per_m_k": [0.661, 0.661, 0.667], "by_temperature_w_per_m_k": {"100 K": 0.402, "150 K": 0.513, "200 K": 0.585, "250 K": 0.632, "300 K": 0.663, "400 K": 0.699, "500 K": 0.718, "600 K": 0.73}, "notes_on_the_results": {"cautions": ["In this cell, some interpolated modes away from Γ are imaginary, and are left out."]}}, "dielectric_response": {"method": "Perturbation theory in r²SCAN+rVV10 by our DFT code, on a shifted 2×2×2 mesh, with the ions' part from the harmonic modes at Γ. One soft mode can dominate that part in a cell.", "known_error": "These weren't themselves checked against measurements. In 356 oxide cells both constants were a median 2% above those of a method in VASP, whose static constant erred by about 25% against measured oxides. That one was 1.6 to 1.8 times too high for five of nine films with much La or Zr, and only 0.4 to 0.6 of the four highest measured constants, those of Nb₂O₅, SrTa₂O₆, LaLuO₃ and a bismuth borate.", "electronic_dielectric_constant": 4.39, "static_dielectric_constant": 27.0, "mean_born_charges_e": {"Ba": 2.75, "Hf": 4.32, "La": 4.02, "N": -3.08, "O": -2.62}}, "run_times": ["r²SCAN+rVV10 relaxation, perturbation theory with a field and Allen–Feldman sums in our DFT code (101 atoms): 917 s on 16 vCPUs (AMD EPYC)."]}